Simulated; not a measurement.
{"formula": "BaWTeO5F2", "space_group": "P2_1/c", "property": "point defect", "of": {"defect": "O vacancy", "site": ["O", "4e", 0.2897, 0.5147, 0.408]}, "method": {"name": "HSE06 supercell at one k-point, with the atoms held where r²SCAN left them after a search in PBEsol, and corrected for its size", "program": "VASP 6.6.1, with our DFT code for the band gap and the permittivities, and pydefect 0.10.1 for the correction", "known_error": "Seven anion vacancies' levels were 0.5 eV from measured ones on average."}, "notes": ["In such a compound of W, HSE06's gap may be too wide as well as too narrow, and the levels' depths err with it.", "The remaining notes are on the crystal's structure and ground state.", "In a wide-gap oxide of Ti, V, Nb, Ta, Mo or W, the gap in r²SCAN is typically 0 to 15% below the measured edge of absorption, by our tests."], "caution": "Some of these results are doubtful; see the notes after them.", "structure": {"cell": {"a": 5.488, "b": 9.968, "c": 12.33, "beta": 115.14}, "sites": [["Ba", "4e", 0.0793, 0.044, 0.3378], ["W", "4e", 0.3875, 0.2349, 0.641], ["Te", "4e", 0.4287, 0.6114, 0.5714], ["O", "4e", 0.2657, 0.736, 0.7684], ["O", "4e", 0.2885, 0.0984, 0.15], ["O", "4e", 0.2925, 0.1617, 0.7588], ["O", "4e", 0.2897, 0.5147, 0.408], ["O", "4e", 0.4083, 0.2495, 0.9852], ["F", "4e", 0.0002, 0.6715, 0.9718], ["F", "4e", 0.4163, 0.0309, 0.5999]], "relaxed_in": "r²SCAN", "starting_structure": "a measured one from the Crystallography Open Database"}, "values": {"host_band_gap_eV": 4.53, "stable_charges": [2, 0], "further_charges_may_be_stable": true, "transition_levels": [{"charges": "+2/0", "above_valence_band_eV": 2.61, "below_conduction_band_eV": 1.92}]}, "ground_state": {"method": "r²SCAN", "program": "our DFT code", "energy_above_hull_meV_per_atom": 0, "magnetic_order": "none"}, "notes_on_the_results": {"notes": ["Charges from +2 to 0 were calculated, in a supercell of 80 atoms whose images lie 11.0 Å apart. There, at one mean-value k-point, away from Γ, VASP relaxed eight defect structures with PBEsol, and then, with r²SCAN, the best at each charge that the defect held. A relaxation stops, often at its first step in the second functional, once it is predicted to gain under 4 meV more in the first or 8 meV in the second, and that gain is counted. One that runs out of steps may have up to 50 meV left. The size correction (after Kumagai and Oba) uses a static permittivity of 8 to 27 by axis. Of two sites it is on the one that is lowest at a charge of +2, by 0.20 eV in PBEsol. Its other charges were started only there, and on another site its levels may differ. Of the five sites that O has, only three were calculated.", "VASP then ran HSE06 on three of the defect's structures and on the perfect cell, with the atoms held. Those are the states that were stable in r²SCAN or might become so, and the hybrid hasn't tested any other charge. The valence-band top is the perfect cell's highest level, moved by r²SCAN's step from its k-point to the true top, and the gap of 4.5 eV is HSE06's by our DFT code. These values leave out spin–orbit coupling, which narrows the ground state's gap by 0.05 eV.", "As the Fermi level rises through the gap, the defect's charge goes from +2 to 0. (+2/0) lies 2.61 eV above the valence-band top and 1.92 eV below the conduction-band bottom. It takes more than one electron at once (negative U), and there the charge +1 lies 0.39 eV higher. No negative state was found to be stable in the gap.", "Counting from the valence-band top, the study from r²SCAN's energies, in the same gap, has (+2/0) at 2.56 eV.", "At a charge of +2, its 2 nearest Te (at first 1.92 to 2.07 Å away) move by 0.1 to 0.4 Å outwards. At a charge of 0, its 2 nearest Te (at first 1.92 to 2.07 Å away) move about 0.05 Å inwards.", "It didn't settle on every site, so a lower one may have been missed. No run was made at a negative charge, since the search stops where PBEsol shows no level of the defect's own for more electrons, so such a state isn't ruled out."]}, "run_times": {"this_property": ["Our DFT code, r²SCAN single point (40 atoms, 16 k-points): 24 s on 4 vCPUs (AMD EPYC).", "Our DFT code, HSE06 single point with band energies (40 atoms, 8 k-points, bands at 1 k-point): 5.1 min on 16 vCPUs (AMD EPYC).", "Our DFT code, r²SCAN single point with band energies (40 atoms, 45 k-points, bands at 4 k-points): 18 s on 16 vCPUs (AMD EPYC).", "Our DFT code, r²SCAN DFPT Γ-point phonons, permittivity and Born charges with their ground state (40 atoms, 16 k-points, further k-points of its own for the field's response): 2.2 min on 16 vCPUs (AMD EPYC).", "pydefect, finite-size charge corrections, 9 runs: 2 to 3 s each on 4 vCPUs, summing to 22 s.", "Its runs, timed or not, include those on the perfect crystal, and the semilocal search for the defect's structures."]}}